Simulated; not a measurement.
{"formula": "CuC12N4H8Br2", "space_group": "P-1", "property": "refractive index and optical absorption", "method": {"name": "r²SCAN+rVV10 by independent particles, moved to HSE06's gap, without excitons, local fields, phonons or spin–orbit coupling", "program": "dft", "known_error": "We have no test on magnets, and in our tests on 54 other crystals with direct gaps over 1.2 eV, it missed the refractive index measured below the gap by 3% on average."}, "notes": ["In a magnet one shift for all transitions is crude, and those within an ion's own shell, which colour many such crystals, are missing. Local fields, which are strong in a molecule or a molecular ion, would lower the index most along its bonds, and can halve the birefringence.", "The onsets share the error of HSE06's gap. In our tests on 44 magnetic insulators of 3d metals, HSE06 missed the measured gap, mostly an edge of absorption, by 0.7 eV on average, and was usually too wide.", "Coordinates of k are in the reciprocal axes of the conventional cell.", "The remaining notes are on the crystal's structure and ground state.", "Without a U, the gap in r²SCAN+rVV10 of a compound with moments on an open d shell can be several times too narrow.", "r²SCAN+rVV10 can choose the wrong magnetic order, or give one to a crystal that really has none."], "caution": "The crystal's structure or ground state is in some doubt; see the notes after the results.", "structure": {"cell": {"a": 7, "b": 7.041, "c": 7.91, "alpha": 116.08, "beta": 106.94, "gamma": 100.02}, "sites": [["Cu", "1a", 0, 0, 0], ["C", "2i", 0.2029, 0.1663, 0.4398], ["C", "2i", 0.3127, 0.2467, 0.7906], ["C", "2i", 0.3681, 0.2437, 0.6305], ["C", "2i", 0.3851, 0.7222, 0.5163], ["C", "2i", 0.4203, 0.696, 0.3453], ["C", "2i", 0.4428, 0.1883, 0.2962], ["N", "2i", 0.2403, 0.1353, 0.2755], ["N", "2i", 0.257, 0.2334, 0.9103], ["H", "2i", 0.0382, 0.1284, 0.4185], ["H", "2i", 0.2248, 0.6732, 0.5059], ["H", "2i", 0.2894, 0.6321, 0.1977], ["H", "2i", 0.4662, 0.1589, 0.1587], ["Br", "2i", 0.1325, 0.6925, 0.8579]], "relaxed_in": "r²SCAN+rVV10", "starting_structure": "a measured one from the Crystallography Open Database"}, "values": {"refractive_index_at_long_wavelengths": 1.87, "electronic_permittivity": 3.48, "refractive_index_at_589_nm": 1.92, "refractive_index_at_589_nm_by_polarisation": {"at 19° from b": 1.73, "at 32° from a": 1.91, "at 19° from c": 2.11}, "birefringence_at_long_wavelengths": 0.36, "birefringence_at_589_nm": 0.386, "abbe_number": 20, "onset_of_direct_absorption_at_1_per_μm_eV": 3.48, "onset_above_band_gap_eV": 0.5, "onset_of_direct_absorption_at_10_per_μm_eV": 4.3, "direct_absorption_at_589_nm_per_μm": 0, "efficiency_of_an_ideal_solar_cell_0.5_μm_thick_by_direct_absorption_percent": 1.2}, "ground_state": {"method": "r²SCAN+rVV10", "program": "dft", "energy_above_hull_meV_per_atom": 305, "magnetic_order": "ferromagnetic", "kind_of_order_is_decided_in_this_method": false}, "notes_on_the_results": {"notes": ["Every transition is moved up by 1.50 eV, which makes the least direct gap 3.33 eV, as in HSE06. The band gap in HSE06 is 2.98 eV, and without a phonon or the flip of a spin nothing is absorbed between the two.", "The transition across r²SCAN+rVV10's least direct gap, at a point near k = (−0.37, 0.53, 0.08), is forbidden or nearly so: its Kane energy 2|p|²/m is under 0.01 eV. The first transition at that point whose mean Kane energy is 1 eV or more lies 1.01 eV higher.", "Some polarisation reaches 1 per μm at 3.40 eV, and at 4.15 eV all of them do, a spread of 0.75 eV. The first polarisation lies at 50° from a and the last at 26° from c, 73° apart.", "Up to 10 eV, the mean ε₂, smoothed by 0.1 eV, has 5 peaks, of which the lowest in energy and the most prominent are 3.4 at 4.4 eV, 1.6 at 5.0 eV, 5.0 at 6.2 eV and 2.4 at 9.1 eV.", "Sunlight (AM1.5G) offers 2.0 mA/cm² above the band gap of 2.98 eV, of which a film 500 nm thick on a mirror, with no reflection at its front, absorbs 0.5 by direct transitions. With only the radiative loss of a perfect absorber with that gap, a film's efficiency would be 1.2%.", "The remaining notes are on the crystal's structure and ground state.", "Its volume ends 5% smaller than in the measured structure from which it began. The calculation leaves out thermal and zero-point expansion.", "The magnetic order is undecided, since the lowest states are too close to rank with confidence."]}, "run_times": {"this_property": ["HSE06 single point with band energies (27 atoms, 3×3×3 k-mesh, bands at 10 k-points, spin-polarised): 28 s on 16 vCPUs (AMD EPYC).", "r²SCAN+rVV10 single point with independent-particle optics (27 atoms, 160 k-points, 127 bands, k·p interpolation between the k-points, spin-polarised): 67 s on 16 vCPUs (AMD EPYC).", "r²SCAN+rVV10 single point with independent-particle optics (27 atoms, 160 k-points, 1 k-point for the optics, 37 empty bands, spin-polarised): 64 s on 16 vCPUs (AMD EPYC).", "Together these used 42 vCPU-minutes."]}}